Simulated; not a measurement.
{"formula": "Na2SiAs2", "space_group": "Ibam", "property": "relaxed structure and formation energy", "method": {"name": "r²SCAN", "program": "dft", "known_error": "On compounds other than oxides and halides in our tests, it missed measured formation enthalpies by 0.06 eV per atom and volumes by 1.6% on average. Its competing phases and elements may have used any of our builds. Put on one zero, their energies agreed within 0.13 meV per atom in nine of ten, but about one magnetic run in fifty ended in another state."}, "notes": ["A learned potential took the relaxation's first steps, and DFT finished it. No distortion of lower symmetry was looked for, except any that an order of spins or orbitals brings, so the crystal may be unstable against one.", "The hull is built from a list of measured and predicted phases of these elements, in the same method. Most of those were relaxed by a learned potential and then loosely by DFT, which in a few left the potential's cell as it was.", "The formation energy is relative to bcc Na, diamond Si and black As (not its usual form).", "Our list of phases has no other structure of this formula, so none was compared."], "structure": {"cell": {"a": 6.464, "b": 11.812, "c": 6.253}, "sites": [["Na", "8j", 0.1551, 0.3598, 0], ["Si", "4a", 0, 0, 0.25], ["As", "8j", 0.1894, 0.1094, 0]], "relaxed_in": "r²SCAN", "before_relaxation": {"source": "a calculated one, made by putting other elements into a structure from the Materials Project or the Crystallography Open Database and relaxing it with the learned potential PET-OMat", "space_group": "Ibam", "cell": {"a": 6.479, "b": 11.931, "c": 6.376}, "sites": [["Na", "8j", 0.1536, 0.3617, 0], ["Si", "4a", 0, 0, 0.25], ["As", "8j", 0.1847, 0.1111, 0]]}}, "values": {"formation_energy_eV_per_atom": -0.478, "energy_above_hull_meV_per_atom": 0, "cohesive_energy_eV_per_atom": 2.99, "band_gap_eV": 0.95, "gap_is_direct": false, "least_direct_gap_eV": 1.25, "density_g_per_cm3": 3.11, "volume_Å3_per_atom": 23.87, "magnetic_order": "none", "dimensions_of_bonding": 3, "is_polar": false, "nearest_neighbours_Å": {"Si–As": 2.37, "Na–As": 2.97}, "neighbours": {"Na": "6 As at 2.97 to 3.47 Å and 2 Si at 3.19 Å [NaAs₆ octahedron, uneven bonds, angles 65 to 107°]", "Si": "4 As at 2.37 Å [SiAs₄ tetrahedron, angles 97 to 118°]", "As": "2 Si at 2.37 Å (83° apart) and 6 Na at 2.97 to 3.47 Å"}, "shortest_distances_of_other_pairs_Å": {"Si–Si": 3.13, "Na–Na": 3.71}, "lowest_mixture_of_other_formulas": [{"formula": "Na5SiAs3", "space_group": "P2_1/c", "share_of_atoms": 0.54, "formation_energy_eV_per_atom": -0.558, "structure_is_from": "the Materials Project"}, {"formula": "NaSiAs2", "space_group": "C2/c", "share_of_atoms": 0.32, "formation_energy_eV_per_atom": -0.354, "structure_is_from": "Alexandria"}, {"formula": "NaSi3As3", "space_group": "Pbam", "share_of_atoms": 0.14, "formation_energy_eV_per_atom": -0.271, "structure_is_by_analogy": true}], "energy_above_that_mixture_meV_per_atom": -26}, "notes_on_the_results": {"notes": ["Through its 6 As, Na shares faces with 2 Si, edges with 12 Na, and corners with 6 Na (Na–As–Na 142 to 167°) and 6 Si. Through its 4 As, Si shares faces with 4 Na, edges with 2 Si, and corners with 12 Na.", "The relaxed crystal is itself among the listed phases, one built by analogy with a form of K₂SiAs₂.", "No moments survive from a start with parallel spins.", "The band gap is indirect, from a point near k = (0.55, 0, 0) to a point near k = (0, 1, 0.22). The least direct gap lies at the zone-boundary point k = (0, 1, 0). Here k is in the reciprocal axes of the conventional cell.", "At its size, the gap in r²SCAN is typically 20 to 40% too narrow, by our tests, and can be under half the real one."]}, "run_times": {"relaxation_and_ground_state": ["The learned potential PET-MAD, first guess at the structure, which DFT may not use (10 atoms): 21 s on 4 vCPUs (AMD EPYC).", "r²SCAN single point, 2 runs (10 atoms): 11 s (36 k-points, spin-polarised) and 12 s (180 k-points) on 4 vCPUs (Intel Xeon).", "r²SCAN relaxation (10 atoms, 36 k-points, 4 steps): 11 s on 4 vCPUs (Intel Xeon).", "r²SCAN single point with band energies (10 atoms, 96 k-points, bands at 104 k-points): 9 s on 16 vCPUs (AMD EPYC).", "r²SCAN single point with band energies, 2 runs (10 atoms, 96 k-points): 8 s (bands at 10 k-points) and 10 s (bands at 18 k-points) on 4 vCPUs (Intel Xeon).", "Together these used 7.3 vCPU-minutes."]}}